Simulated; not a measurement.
{"formula": "Dy3S2Cl5", "space_group": "Pnma", "property": "phonon spectrum", "method": {"name": "harmonic phonons by finite displacements in r²SCAN", "program": "Our DFT code for the forces and phonopy 4.13 for the interpolation, with our own scripts for the force constants and sums", "known_error": "In our tests of r²SCAN on insulators without moments, the highest optical frequency at Γ, without any longitudinal shift, was typically 1.3% from the measured one (91 crystals) and the entropy at 298 K 1.2% (62), with nine in ten within about 6 and 4%, but one soft polar mode was 30% too low."}, "notes": ["The force constants are from frozen waves at 8 distinct wavevectors, on a superlattice that is at least 12 Å across.", "The LO–TO splitting is from Born charges and ε∞ found by perturbation theory in our DFT code with r²SCAN.", "The optical frequencies at Γ are without the shift of the longitudinal modes.", "The sums over the modes are given whether or not the crystal survives to each temperature, and leave out anharmonicity and thermal expansion.", "The sums also lack the part of the 4f electrons that are held in the core.", "An instability between the calculated wavevectors could be missed, as could a weak one to a uniform strain.", "The Debye temperature is that of a Debye spectrum with the same mean frequency, and can lie far from the usual one, which rests on the sound waves.", "The dispersion's lines are in the reciprocal axes of the conventional cell, and run from Γ up to the wave that doubles the primitive cell. A point with * is interpolated, which is least sure for the lowest branches, and can make a real mode imaginary. At ζ = 0 the longitudinal modes have their shift for that direction. Only the lowest and the highest modes are listed, and … stands for the rest.", "Wavevectors q are in the reciprocal axes of the conventional cell.", "Our tests of these vibrations against measurement had no crystal with a partly filled 4f shell in the core.", "The remaining notes are on the crystal's structure and ground state.", "Dy is calculated as trivalent, with its 4f electrons held in the core, so their moment and levels are left out. Its PAW file is pslibrary's, regenerated with an added f projector that was set by agreement with VASP.", "The gap in r²SCAN is usually too narrow, but the 4f levels that are left out, above all Pr's and Tb's, can really lie inside a wide gap, and make the real one narrower still."], "caution": "Some of these results are doubtful; see the notes after them.", "values": {"has_imaginary_modes": null, "highest_frequency_cm-1": 342, "optical_frequencies_at_gamma_cm-1": [6, 29, 30, 38, 40, 50, 52, 52, 56, 57, 58, 61, 63, 64, 69, 72, 75, 76, 77, 79, 81, 81, 87, 94, 95, 96, 97, 99, 100, 100, 100, 105, 108, 110, 112, 112, 114, 115, 116, 120, 122, 125, 127, 127, 127, 132, 132, 134, 135, 138, 139, 139, 145, 150, 151, 153, 155, 157, 159, 159, 159, 163, 167, 170, 171, 176, 178, 182, 187, 190, 197, 197, 199, 203, 204, 205, 205, 210, 217, 219, 220, 222, 224, 224, 224, 226, 233, 233, 234, 235, 237, 237, 242, 243, 253, 254, 254, 254, 256, 257, 260, 262, 263, 276, 282, 284, 286, 289, 295, 302, 312, 312, 322, 326, 327, 333, 333], "highest_longitudinal_frequency_at_gamma_cm-1": 342, "frequencies_at_zone_boundary_cm-1": {"q = (0, 1/2, 0)": [6, 6, 17, 17, 28, 28, 33, 33, 48, 48, 57, 57, 60, 60, 64, 64, 74, 74, 76, 76, 76, 76, 81, 81, 82, 82, 94, 94, 98, 98, 99, 99, 101, 101, 107, 107, 111, 111, 112, 112, 119, 119, 120, 120, 125, 125, 128, 128, 132, 132, 135, 135, 138, 138, 143, 143, 152, 152, 154, 154, 156, 156, 159, 159, 165, 165, 173, 173, 175, 175, 187, 187, 195, 195, 197, 197, 204, 204, 205, 205, 219, 219, 220, 220, 224, 224, 226, 226, 232, 232, 234, 234, 237, 237, 242, 242, 252, 252, 253, 253, 258, 258, 260, 260, 263, 263, 278, 278, 285, 285, 293, 293, 312, 312, 321, 321, 326, 326, 333, 333], "q = (0, 0, 1/2)": [29, 29, 46, 46, 57, 57, 58, 58, 61, 61, 64, 64, 69, 69, 74, 74, 75, 75, 81, 81, 82, 82, 86, 86, 89, 89, 90, 90, 96, 96, 100, 100, 102, 102, 105, 105, 107, 107, 110, 110, 112, 112, 115, 115, 124, 124, 128, 128, 130, 130, 136, 136, 137, 137, 141, 141, 146, 146, 148, 148, 160, 160, 160, 160, 162, 162, 164, 164, 170, 170, 172, 172, 190, 190, 198, 198, 214, 214, 215, 215, 221, 221, 221, 221, 224, 224, 226, 226, 230, 230, 232, 232, 235, 235, 240, 240, 247, 247, 250, 250, 251, 251, 255, 255, 263, 263, 282, 282, 287, 287, 297, 297, 311, 311, 315, 315, 327, 327, 333, 333], "q = (0, 1/2, 1/2)": [33, 33, 45, 45, 55, 55, 58, 58, 58, 58, 66, 66, 70, 70, 73, 73, 75, 75, 81, 81, 83, 83, 87, 87, 88, 88, 92, 92, 93, 93, 101, 101, 102, 102, 105, 105, 107, 107, 111, 111, 112, 112, 116, 116, 122, 122, 127, 127, 132, 132, 134, 134, 136, 136, 143, 143, 145, 145, 148, 148, 158, 158, 160, 160, 161, 161, 167, 167, 170, 170, 171, 171, 190, 190, 198, 198, 214, 214, 214, 214, 221, 221, 221, 221, 224, 224, 225, 225, 231, 231, 231, 231, 235, 235, 243, 243, 244, 244, 249, 249, 254, 254, 255, 255, 262, 262, 282, 282, 288, 288, 295, 295, 312, 312, 314, 314, 327, 327, 333, 333], "q = (1/2, 0, 1/2)": [38, 38, 51, 51, 57, 57, 58, 58, 59, 59, 65, 65, 66, 66, 68, 68, 71, 71, 71, 71, 79, 79, 80, 80, 89, 89, 89, 89, 97, 97, 99, 99, 108, 108, 108, 108, 111, 111, 112, 112, 115, 115, 115, 115, 115, 115, 119, 119, 132, 132, 135, 135, 143, 143, 145, 145, 149, 149, 151, 151, 158, 158, 159, 159, 160, 160, 163, 163, 172, 172, 175, 175, 205, 205, 212, 212, 217, 217, 219, 219, 224, 224, 226, 226, 226, 226, 230, 230, 232, 232, 232, 232, 246, 246, 247, 247, 247, 247, 248, 248, 259, 259, 260, 260, 260, 260, 265, 265, 288, 288, 292, 292, 300, 300, 302, 302, 327, 327, 328, 328], "q = (1/2, 1/2, 1/2)": [44, 44, 44, 44, 57, 57, 57, 57, 63, 63, 63, 63, 68, 68, 68, 68, 71, 71, 71, 71, 78, 78, 78, 78, 91, 91, 91, 91, 97, 97, 97, 97, 108, 108, 108, 108, 112, 112, 112, 112, 115, 115, 115, 115, 117, 117, 117, 117, 133, 133, 133, 133, 144, 144, 144, 144, 150, 150, 150, 150, 158, 158, 158, 158, 162, 162, 162, 162, 173, 173, 173, 173, 208, 208, 208, 208, 218, 218, 218, 218, 225, 225, 225, 225, 229, 229, 229, 229, 233, 233, 233, 233, 245, 245, 245, 245, 248, 248, 248, 248, 259, 259, 259, 259, 263, 263, 263, 263, 290, 290, 290, 290, 301, 301, 301, 301, 328, 328, 328, 328], "q = (1/2, 0, 0)": [44, 44, 52, 52, 53, 53, 60, 60, 62, 62, 64, 64, 68, 68, 69, 69, 71, 71, 78, 78, 79, 79, 87, 87, 89, 89, 92, 92, 94, 94, 100, 100, 102, 102, 105, 105, 108, 108, 109, 109, 111, 111, 114, 114, 121, 121, 127, 127, 131, 131, 140, 140, 142, 142, 143, 143, 144, 144, 145, 145, 152, 152, 153, 153, 159, 159, 164, 164, 176, 176, 176, 176, 202, 202, 205, 205, 211, 211, 213, 213, 218, 218, 220, 220, 220, 220, 224, 224, 228, 228, 229, 229, 247, 247, 250, 250, 254, 254, 255, 255, 268, 268, 270, 270, 272, 272, 274, 274, 296, 296, 300, 300, 301, 301, 304, 304, 328, 328, 331, 331], "q = (1/2, 1/2, 0)": [47, 47, 47, 47, 57, 57, 57, 57, 64, 64, 64, 64, 68, 68, 68, 68, 74, 74, 74, 74, 85, 85, 85, 85, 88, 88, 88, 88, 99, 99, 99, 99, 103, 103, 103, 103, 107, 107, 107, 107, 114, 114, 114, 114, 122, 122, 122, 122, 136, 136, 136, 136, 143, 143, 143, 143, 145, 145, 145, 145, 152, 152, 152, 152, 162, 162, 162, 162, 175, 175, 175, 175, 203, 203, 203, 203, 212, 212, 212, 212, 219, 219, 219, 219, 222, 222, 222, 222, 229, 229, 229, 229, 248, 248, 248, 248, 255, 255, 255, 255, 269, 269, 269, 269, 272, 272, 272, 272, 298, 298, 298, 298, 303, 303, 303, 303, 329, 329, 329, 329]}, "dispersion_cm-1": {"(ζ, 0, 0)": {"ζ = 0": [0, 0, 0, 6, 29, 30, 38, 40, 50, 52, 53, 56, 57, 59, 61, 63, 64, "…", 322, 326, 327, 333, 342], "ζ = 1/4*": [28, 32, 34, 41, 42, 44, 50, 52, 53, 55, 56, 57, 62, 65, 70, "…", 311, 326, 328, 331, 338], "ζ = 1/2": [44, 44, 53, 53, 53, 53, 60, 60, 62, 62, 64, 64, 68, 68, 69, 69, 71, 71, 78, 78, 79, 79, 87, 87, 89, 89, 92, 92, 95, 95, "…", 300, 300, 301, 301, 304, 304, 328, 328, 331, 331]}, "(0, ζ, 0)": {"ζ = 0": [0, 0, 0, 6, 29, 30, 39, 40, 50, 52, 52, 56, 59, 61, 63, 64, 69, "…", 322, 326, 327, 333, 333], "ζ = 1/4*": [4, 7, 9, 14, 25, 30, 37, 41, 43, 51, 54, 56, 60, 62, 64, "…", 321, 326, 327, 333, 333], "ζ = 1/2": [6, 6, 17, 17, 28, 28, 33, 33, 48, 48, 57, 57, 60, 60, 64, 64, 74, 74, 76, 76, 76, 76, 81, 81, 82, 82, 94, 94, 98, 98, "…", 293, 293, 312, 312, 321, 321, 326, 326, 333, 333]}, "(0, 0, ζ)": {"ζ = 0": [0, 0, 0, 6, 29, 30, 38, 40, 50, 52, 52, 56, 57, 59, 61, 63, 64, "…", 322, 326, 327, 333, 333], "ζ = 1/4*": [17, 35, 36, 43, 43, 44, 45, 49, 50, 54, 59, 60, 62, 67, 69, "…", 317, 327, 327, 332, 333], "ζ = 1/2": [29, 29, 46, 46, 57, 57, 58, 58, 61, 61, 64, 64, 69, 69, 74, 74, 75, 75, 81, 81, 82, 82, 86, 86, 89, 89, 90, 90, 97, 97, "…", 297, 297, 311, 311, 315, 315, 327, 327, 333, 333]}}, "density_of_states": {"bin_width_cm-1": 20, "percent_of_modes": [0, 2, 6, 9, 9, 10, 7, 10, 6, 2, 7, 9, 8, 4, 4, 3, 3]}, "mean_frequency_cm-1": 166, "mean_frequency_by_element_cm-1": {"Dy": 104, "S": 254, "Cl": 167}, "debye_temperature_of_the_mean_frequency_K": 318, "widest_gap_cm-1": 0, "zero_point_energy_meV_per_atom": 30.8, "vibrational_free_energy_meV_per_atom": {"50 K": 30, "100 K": 26, "200 K": 5, "298 K": -26, "600 K": -164, "1000 K": -407}, "vibrational_entropy_J_per_K_mol_atoms": {"50 K": 4.4, "100 K": 12.6, "200 K": 25.9, "298 K": 34.9, "600 K": 51.8, "1000 K": 64.4}, "isochoric_heat_capacity_J_per_K_mol_atoms": {"50 K": 7.9, "100 K": 15.9, "200 K": 21.8, "298 K": 23.4, "600 K": 24.5, "1000 K": 24.8}, "isochoric_specific_heat_at_298_K_J_per_g_K": 0.321, "mean_on_site_force_constant_N_per_m": {"Dy": 134, "S": 130, "Cl": 68}, "rms_displacement_along_one_axis_at_298_K_Å": null, "rms_displacement_along_one_axis_at_0_K_Å": null, "rms_displacement_by_axis_at_298_K_Å": null}, "structure": {"cell": {"a": 6.793, "b": 21.653, "c": 6.339}, "sites": [["Dy", "4c", 0.0395, 0.25, 0.0506], ["Dy", "8d", 0.1221, 0.0975, 0.4507], ["S", "8d", 0.1693, 0.6721, 0.6899], ["Cl", "4c", 0.1857, 0.25, 0.6549], ["Cl", "8d", 0.0371, 0.6166, 0.1643], ["Cl", "8d", 0.1695, 0.5196, 0.6748]], "relaxed_in": "r²SCAN", "starting_structure": "a calculated one from the Materials Project"}, "ground_state": {"method": "r²SCAN", "program": "our DFT code", "energy_above_hull_meV_per_atom": 6, "magnetic_order_without_4f_moments": "none"}, "notes_on_the_results": {"notes": ["The mode of 6 cm⁻¹ at q = (0, 1/2, 0) is within the calculation's noise of zero, and so might be imaginary.", "The zone's boundary is listed only where a wave doubles the cell. The softest mode there has 66% of its kinetic energy on Dy and 28% on Cl, and moves the atoms mostly along c. Cl moves furthest.", "The spectrum has no gap wider than 6 cm⁻¹.", "A mode at Γ or on the zone's boundary is too soft, beside the calculation's noise, to be sure of its frequency or that it's real, so the displacements are unsettled and may be far off, and the sums at 50 to 200 K are less sure than the rest."]}, "run_times": {"this_property": ["Our DFT code, r²SCAN single point, 142 runs: from 21 s (40 atoms, 32 k-points) to 5.0 min (80 atoms, 16 k-points) on 16 vCPUs, summing to 2.6 h.", "Our DFT code, r²SCAN DFPT permittivity and Born charges with their ground state (40 atoms, 12 k-points, 72-point k-mesh for the field's response in a reduced basis): 9.2 min on 16 vCPUs (AMD EPYC).", "phonopy, phonon spectrum and thermal properties from given force constants (40 atoms): 10 s on 4 vCPUs (AMD EPYC).", "phonopy, phonon density of states from given force constants (40 atoms): 4 s on 4 vCPUs (AMD EPYC).", "phonopy, phonon dispersion from given force constants (40 atoms): 3 s on 4 vCPUs (AMD EPYC).", "Together these used 44 vCPU-hours."]}}